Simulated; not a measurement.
{"formula": "BaAg2InGe", "space_group": "Imm2", "property": "Bader charges", "method": {"name": "r²SCAN, with Bader's analysis of the density", "program": "our DFT code", "known_error": "In our tests on over 100 crystals, our DFT code's and VASP's mean charges of an element differed by 0.01 e in the median, and by about 0.3 e at most, in perchlorates, where our DFT code's match a calculation with all the electrons."}, "notes": ["Sites are numbered by element in the order of the structure's list, and are given only where an element's atoms differ by 0.05 e or more.", "A Bader charge is not an oxidation state: in a salt it's usually smaller, and in an alloy it also counts how the atoms share the space.", "Our own script averages the atoms' charges, and gives any maximum of the density on a bond between two like atoms of a non-metal or metalloid to those atoms.", "Electrons between the atoms, as in an electride, count as an atom's unless the density has a maximum there."], "structure": {"cell": {"a": 4.501, "b": 4.681, "c": 11.822}, "sites": [["Ba", "2a", 0, 0, 0], ["Ag", "2a", 0, 0, 0.3852], ["Ag", "2b", 0, 0.5, 0.7274], ["In", "2b", 0, 0.5, 0.2508], ["Ge", "2a", 0, 0, 0.6108]], "relaxed_in": "r²SCAN", "starting_structure": "a calculated one from the Alexandria database"}, "values": {"mean_charges_e": {"Ba": 1.28, "Ag": -0.37, "In": 0.15, "Ge": -0.69}, "charges_of_unlike_sites_e": {"Ag1": -0.49, "Ag2": -0.26}, "mean_basin_volumes_Å3": {"Ba": 27.1, "Ag": 24.1, "In": 24.2, "Ge": 25.1}}, "ground_state": {"method": "r²SCAN", "program": "our DFT code", "energy_above_hull_meV_per_atom": 24, "magnetic_order": "none"}, "run_times": {"this_property": ["Our DFT code, r²SCAN single point with Bader charges (5 atoms, 864 k-points): 39 s on 4 vCPUs (AMD EPYC)."]}}